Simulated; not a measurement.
{"material": "amorphous Y₀.₉Ga₀.₁O₁.₅ on Si", "family": "amorphous insulators on silicon, germanium and other cubic channels", "design": {"channel": "Si", "host": "Y", "guest": "Ga", "share": 0.1, "nitrogen": 0}, "what": "one periodic stack of amorphous Y₀.₉Ga₀.₁O₁.₅ and Si(001), with two interfaces", "formula": "Ga4Y40O82Si88", "method": "A stack is periodic, with two abrupt interfaces on Si(001), and has no native oxide, interlayer, hydrogen or fixed charge. The insulator has just enough extra anions to take the electrons of the faces' cut bonds. The insulator was melted and quenched between the faces by the learned potential PET-MAD, with every mass set to 25 u, under restraints that keep the channel whole, its back bonds free of anions, the anions apart and the film unpolarised. Then r²SCAN relaxed it for up to about eight steps at one k-point, with the channel's inner planes held, and lined up the two sides by the potentials at their atoms. The insulator's edges are medians over 6 cells of the glass alone, which PET-MAD quenched and r²SCAN relaxed. They are from PBE0 with 1/ε∞ of exact exchange, in one snapshot of PET-MAD's zero-point and 300 K vibrations. The channel's edges are HSE06's at r²SCAN's lattice, with the valence edge raised as spin–orbit coupling raises r²SCAN's. The code is our DFT code, but for the channel's lattice and spin–orbit shift and the glass's ε∞, which are VASP's.", "check_against_measurements": {"summary": "This method failed its check, against internal photoemission from one group on 12 channels and photoemission from seven groups on silicon. Between channels, a change in the insulator's conduction edge over the channel's valence edge was 0.68 eV off (root mean square), where 0.5 was allowed and predicting no change gives 0.70. A change of insulator was 0.69 eV off for electrons, against 0.64, and 0.87 for holes, against 0.92. Without silica, both were about twice as far off as predicting no change. Against internal photoemission, the conduction edges of insulators other than silica lay 0.5 eV too low on silicon, on average, and 0.5 eV too high on germanium. Barriers for holes were 0.7 eV too high on average, and Al₂O₃'s and HfO₂'s on silicon 0.9 to 2.3 eV too high. Nine of the alloy channels weren't compared, SiGe among them. The channel's gap, which the barrier for electrons subtracts, is unchecked, as are the density, the permittivity and the bonds.", "properties": {}}, "caveats": ["The potential feels no long-range field, and it sets where the ions near the interface end up, and so the interface's dipole. Melting eight pairs again in r²SCAN moved their mean barriers by up to 0.7 eV, and the standard errors leave that out.", "A stack has a gap if r²SCAN gives it over 0.3 eV at its one k-point. The others are averaged in, and the mean is unsound if they are the majority.", "By our own rule, a cell is partly crystallised if its cations' strongest Bragg peak is over half a perfect crystal's. Glassy ones have 0.15 to 0.4 of it, and some lie between.", "The hybrid's gaps of these glasses can miss those of real films by about 2 eV either way. Silica's is 9.9 eV against a measured 8.9 (Afanas'ev and Stesmans, 2000)."], "against_photoemission": "This very pair wasn't compared. In the check's Y₂O₃ on Si, the insulator's conduction edge over the channel's valence edge is 0.13 eV below the median of 2 series of measurements (whose values span 0.4 eV), and the barrier for holes is 0.14 eV below the median of 2 series of measurements (whose values span 0.8 eV). This design may miss by another amount.", "this_stack": {"electron_barrier_ev": 1.68, "hole_barrier_ev": 2.885, "r2scan_gap_at_one_k_point_ev": 1.182}, "mean_of_all_stacks": {"electron_barrier_ev": 1.651, "hole_barrier_ev": 2.909, "percent_with_a_gap": 100.0}, "partly_crystallised": false, "strongest_bragg_peak_of_the_cations": 0.33, "mean_atom_of_the_channel_faces": {"bonds_to_insulator_anions": 2.0, "bonds_to_insulator_cations": 0.0, "bonds_along_the_face": 0.0, "share_with_under_four_bonds": 0.0}, "largest_force_left_ev_angstrom": 0.329, "quench_ps": 13.8, "structure_from_learned_potential": {"lattice_angstrom": [[10.88, 0.0, 0.0], [0.0, 10.88, 0.0], [0.0, 0.0, 31.415]], "sites_fractional": [["Si", 0.0364, 0.0226, 0.4377], ["Si", 0.2247, 0.2466, 0.4303], ["Si", 0.9604, 0.498, 0.4359], ["Si", 0.2958, 0.745, 0.4405], ["Si", 0.4707, 0.9849, 0.4377], ["Si", 0.787, 0.2609, 0.434], ["Si", 0.5364, 0.4968, 0.434], ["Si", 0.7114, 0.7329, 0.4324], ["Si", 0.1111, 0.388, 0.3912], ["Si", 0.3696, 0.1275, 0.3918], ["Si", 0.1373, 0.8635, 0.3976], ["Si", 0.3883, 0.6125, 0.391], ["Si", 0.6407, 0.3635, 0.3894], ["Si", 0.8931, 0.1224, 0.3908], ["Si", 0.614, 0.8823, 0.3909], ["Si", 0.8627, 0.6328, 0.3894], ["Si", 0.002, 0.2539, 0.3457], ["Si", 0.2482, 0.9959, 0.3487], ["Si", 0.0031, 0.7533, 0.3494], ["Si", 0.2494, 0.5009, 0.3479], ["Si", 0.5008, 0.2474, 0.3478], ["Si", 0.7525, 0.0016, 0.3488], ["Si", 0.4997, 0.7492, 0.3464], ["Si", 0.75, 0.4995, 0.3454], ["Si", 0.125, 0.125, 0.303], ["Si", 0.375, 0.375, 0.303], ["Si", 0.125, 0.625, 0.303], ["Si", 0.375, 0.875, 0.303], ["Si", 0.625, 0.125, 0.303], ["Si", 0.875, 0.375, 0.303], ["Si", 0.625, 0.625, 0.303], ["Si", 0.875, 0.875, 0.303], ["Si", 0.0, 0.0, 0.2597], ["Si", 0.25, 0.25, 0.2597], ["Si", 0.0, 0.5, 0.2597], ["Si", 0.25, 0.75, 0.2597], ["Si", 0.5, 0.0, 0.2597], ["Si", 0.75, 0.25, 0.2597], ["Si", 0.5, 0.5, 0.2597], ["Si", 0.75, 0.75, 0.2597], ["Si", 0.125, 0.375, 0.2164], ["Si", 0.375, 0.125, 0.2164], ["Si", 0.125, 0.875, 0.2164], ["Si", 0.375, 0.625, 0.2164], ["Si", 0.625, 0.375, 0.2164], ["Si", 0.875, 0.125, 0.2164], ["Si", 0.625, 0.875, 0.2164], ["Si", 0.875, 0.625, 0.2164], ["Si", 0.0, 0.25, 0.1732], ["Si", 0.25, 0.0, 0.1732], ["Si", 0.0, 0.75, 0.1732], ["Si", 0.25, 0.5, 0.1732], ["Si", 0.5, 0.25, 0.1732], ["Si", 0.75, 0.0, 0.1732], ["Si", 0.5, 0.75, 0.1732], ["Si", 0.75, 0.5, 0.1732], ["Si", 0.125, 0.125, 0.1299], ["Si", 0.375, 0.375, 0.1299], ["Si", 0.125, 0.625, 0.1299], ["Si", 0.375, 0.875, 0.1299], ["Si", 0.625, 0.125, 0.1299], ["Si", 0.875, 0.375, 0.1299], ["Si", 0.625, 0.625, 0.1299], ["Si", 0.875, 0.875, 0.1299], ["Si", 0.9956, 0.0017, 0.0865], ["Si", 0.2469, 0.2527, 0.0849], ["Si", 0.9993, 0.4991, 0.0875], ["Si", 0.2535, 0.746, 0.0859], ["Si", 0.4977, 0.0014, 0.0866], ["Si", 0.7425, 0.2534, 0.0867], ["Si", 0.4964, 0.5022, 0.0834], ["Si", 0.7467, 0.7524, 0.0847], ["Si", 0.1176, 0.3767, 0.0413], ["Si", 0.3704, 0.1229, 0.0426], ["Si", 0.1215, 0.8716, 0.046], ["Si", 0.3714, 0.6234, 0.0366], ["Si", 0.6167, 0.3715, 0.04], ["Si", 0.8607, 0.1225, 0.044], ["Si", 0.618, 0.8791, 0.0409], ["Si", 0.8709, 0.6174, 0.0443], ["Si", 0.9662, 0.2645, 0.0029], ["Si", 0.2562, 0.981, 0.0019], ["Si", 0.0133, 0.7281, 0.0043], ["Si", 0.215, 0.5195, 0.9943], ["Si", 0.5043, 0.2278, 0.9963], ["Si", 0.7176, 0.0247, 0.9964], ["Si", 0.4774, 0.7777, 0.995], ["Si", 0.7665, 0.4765, 0.9994], ["O", 0.1974, 0.0171, 0.9565], ["O", 0.8248, 0.8988, 0.5489], ["Y", 0.0281, 0.6854, 0.9012], ["O", 0.7237, 0.9784, 0.6517], ["Y", 0.7372, 0.8454, 0.7064], ["O", 0.8136, 0.7115, 0.7856], ["O", 0.8939, 0.2727, 0.7952], ["Y", 0.9405, 0.7859, 0.5063], ["O", 0.9756, 0.9414, 0.8086], ["O", 0.2544, 0.6697, 0.7354], ["Y", 0.6176, 0.4901, 0.703], ["O", 0.9434, 0.5863, 0.5767], ["O", 0.9208, 0.0918, 0.8803], ["Y", 0.7986, 0.0474, 0.82], ["Y", 0.0158, 0.9996, 0.7417], ["Y", 0.9382, 0.2901, 0.902], ["O", 0.484, 0.4136, 0.8789], ["O", 0.1142, 0.2598, 0.8705], ["O", 0.8195, 0.5117, 0.7156], ["Y", 0.1175, 0.049, 0.8464], ["O", 0.9744, 0.9792, 0.4825], ["Y", 0.4648, 0.0173, 0.823], ["O", 0.7126, 0.5431, 0.9576], ["O", 0.044, 0.1593, 0.6989], ["O", 0.8693, 0.3706, 0.9827], ["O", 0.4176, 0.5171, 0.576], ["O", 0.7647, 0.3073, 0.5524], ["Y", 0.4066, 0.345, 0.6195], ["O", 0.7478, 0.7929, 0.478], ["O", 0.141, 0.1298, 0.4533], ["O", 0.509, 0.4245, 0.4784], ["O", 0.472, 0.5698, 0.809], ["O", 0.3544, 0.6938, 0.8775], ["O", 0.2685, 0.3188, 0.4727], ["Y", 0.4275, 0.6646, 0.6187], ["O", 0.5162, 0.9942, 0.8955], ["O", 0.2783, 0.3479, 0.753], ["O", 0.0548, 0.5948, 0.6794], ["O", 0.5272, 0.7648, 0.9469], ["O", 0.7357, 0.3469, 0.8858], ["Y", 0.5369, 0.9938, 0.6312], ["O", 0.9679, 0.8185, 0.719], ["Y", 0.1406, 0.7791, 0.6805], ["Y", 0.1127, 0.3369, 0.8017], ["O", 0.52, 0.0403, 0.4828], ["O", 0.0529, 0.4435, 0.7478], ["O", 0.4418, 0.2633, 0.9511], ["Y", 0.622, 0.9044, 0.5288], ["O", 0.1508, 0.4724, 0.5468], ["Y", 0.6174, 0.1384, 0.7283], ["O", 0.3812, 0.868, 0.4521], ["Y", 0.278, 0.6617, 0.8091], ["O", 0.7339, 0.2632, 0.6963], ["Y", 0.3349, 0.4842, 0.5148], ["Y", 0.2241, 0.4792, 0.7013], ["O", 0.5433, 0.9624, 0.7039], ["Y", 0.5611, 0.2107, 0.8957], ["Y", 0.261, 0.1584, 0.7257], ["Y", 0.6078, 0.7215, 0.7976], ["O", 0.2546, 0.4539, 0.834], ["O", 0.1111, 0.8737, 0.8963], ["Y", 0.9145, 0.3178, 0.7151], ["O", 0.6201, 0.1345, 0.9806], ["Ga", 0.751, 0.5175, 0.902], ["O", 0.8064, 0.7409, 0.652], ["Y", 0.2919, 0.3453, 0.8958], ["O", 0.5098, 0.8372, 0.5804], ["Y", 0.7402, 0.2582, 0.6251], ["Y", 0.2132, 0.1963, 0.5275], ["Y", 0.3988, 0.8356, 0.7229], ["Y", 0.9621, 0.6226, 0.7451], ["Y", 0.5782, 0.2364, 0.5192], ["O", 0.2924, 0.9647, 0.849], ["O", 0.3602, 0.8759, 0.9863], ["O", 0.6467, 0.6319, 0.8728], ["Y", 0.8704, 0.5525, 0.6426], ["O", 0.3973, 0.2073, 0.8546], ["O", 0.2149, 0.9491, 0.7231], ["O", 0.7835, 0.0236, 0.7497], ["O", 0.2419, 0.4616, 0.9486], ["Y", 0.9863, 0.9807, 0.9374], ["O", 0.0642, 0.6819, 0.823], ["Ga", 0.4787, 0.5783, 0.8703], ["O", 0.6431, 0.1778, 0.8263], ["O", 0.7719, 0.9687, 0.9521], ["O", 0.4321, 0.8255, 0.7911], ["O", 0.6832, 0.4576, 0.6383], ["O", 0.8952, 0.1093, 0.6038], ["O", 0.6407, 0.0811, 0.5601], ["O", 0.5923, 0.7027, 0.7259], ["O", 0.0236, 0.2401, 0.5391], ["O", 0.2437, 0.2964, 0.66], ["O", 0.0987, 0.7808, 0.5479], ["O", 0.4357, 0.1413, 0.7631], ["Y", 0.2218, 0.8891, 0.5912], ["O", 0.2121, 0.0862, 0.5839], ["Y", 0.8588, 0.1166, 0.5358], ["O", 0.9205, 0.5078, 0.8942], ["Y", 0.6677, 0.846, 0.9026], ["O", 0.6606, 0.9014, 0.8323], ["O", 0.1381, 0.1399, 0.7835], ["O", 0.6219, 0.6175, 0.4453], ["O", 0.8779, 0.3753, 0.4536], ["O", 0.3924, 0.2765, 0.5497], ["Y", 0.0673, 0.1866, 0.6295], ["Ga", 0.9235, 0.7831, 0.8233], ["Ga", 0.1136, 0.6217, 0.5726], ["O", 0.2798, 0.6611, 0.4821], ["O", 0.8665, 0.7891, 0.8793], ["O", 0.935, 0.3434, 0.6435], ["O", 0.1145, 0.6314, 0.9819], ["O", 0.0724, 0.9132, 0.6341], ["O", 0.0015, 0.1913, 0.9593], ["O", 0.5328, 0.197, 0.6411], ["Y", 0.9415, 0.4227, 0.5338], ["O", 0.354, 0.8479, 0.6508], ["O", 0.9758, 0.5724, 0.4808], ["Y", 0.7294, 0.355, 0.8132], ["O", 0.7384, 0.1877, 0.4754], ["Y", 0.4245, 0.3486, 0.8008], ["Y", 0.8758, 0.9035, 0.6161], ["Y", 0.3294, 0.8823, 0.9088], ["O", 0.2217, 0.6785, 0.614], ["O", 0.9569, 0.7877, 0.9615], ["O", 0.4195, 0.5099, 0.6691], ["O", 0.596, 0.3696, 0.762]]}, "structure_after_r2scan": {"lattice_angstrom": [[10.88, 0.0, 0.0], [0.0, 10.88, 0.0], [0.0, 0.0, 31.415]], "sites_fractional": [["Si", 0.0421, 0.0279, 0.4367], ["Si", 0.2325, 0.2476, 0.4304], ["Si", 0.9642, 0.502, 0.4342], ["Si", 0.3004, 0.7478, 0.4401], ["Si", 0.4763, 0.9862, 0.4366], ["Si", 0.7896, 0.2654, 0.4322], ["Si", 0.5428, 0.4998, 0.4332], ["Si", 0.718, 0.7341, 0.4315], ["Si", 0.1163, 0.3889, 0.3919], ["Si", 0.3735, 0.1286, 0.3913], ["Si", 0.1401, 0.8654, 0.3979], ["Si", 0.3908, 0.6135, 0.3912], ["Si", 0.6417, 0.3649, 0.3883], ["Si", 0.8963, 0.1246, 0.3904], ["Si", 0.618, 0.8828, 0.3906], ["Si", 0.8666, 0.6349, 0.388], ["Si", 0.0049, 0.2565, 0.3457], ["Si", 0.2502, 0.9972, 0.3484], ["Si", 0.0059, 0.7557, 0.3487], ["Si", 0.2519, 0.5025, 0.3477], ["Si", 0.502, 0.2488, 0.3471], ["Si", 0.7545, 0.0029, 0.3484], ["Si", 0.5014, 0.7499, 0.3463], ["Si", 0.7515, 0.5009, 0.3448], ["Si", 0.125, 0.125, 0.303], ["Si", 0.375, 0.375, 0.303], ["Si", 0.125, 0.625, 0.303], ["Si", 0.375, 0.875, 0.303], ["Si", 0.625, 0.125, 0.303], ["Si", 0.875, 0.375, 0.303], ["Si", 0.625, 0.625, 0.303], ["Si", 0.875, 0.875, 0.303], ["Si", 0.0, 0.0, 0.2597], ["Si", 0.25, 0.25, 0.2597], ["Si", 0.0, 0.5, 0.2597], ["Si", 0.25, 0.75, 0.2597], ["Si", 0.5, 0.0, 0.2597], ["Si", 0.75, 0.25, 0.2597], ["Si", 0.5, 0.5, 0.2597], ["Si", 0.75, 0.75, 0.2597], ["Si", 0.125, 0.375, 0.2164], ["Si", 0.375, 0.125, 0.2164], ["Si", 0.125, 0.875, 0.2164], ["Si", 0.375, 0.625, 0.2164], ["Si", 0.625, 0.375, 0.2164], ["Si", 0.875, 0.125, 0.2164], ["Si", 0.625, 0.875, 0.2164], ["Si", 0.875, 0.625, 0.2164], ["Si", 0.0, 0.25, 0.1732], ["Si", 0.25, 0.0, 0.1732], ["Si", 0.0, 0.75, 0.1732], ["Si", 0.25, 0.5, 0.1732], ["Si", 0.5, 0.25, 0.1732], ["Si", 0.75, 0.0, 0.1732], ["Si", 0.5, 0.75, 0.1732], ["Si", 0.75, 0.5, 0.1732], ["Si", 0.125, 0.125, 0.1299], ["Si", 0.375, 0.375, 0.1299], ["Si", 0.125, 0.625, 0.1299], ["Si", 0.375, 0.875, 0.1299], ["Si", 0.625, 0.125, 0.1299], ["Si", 0.875, 0.375, 0.1299], ["Si", 0.625, 0.625, 0.1299], ["Si", 0.875, 0.875, 0.1299], ["Si", 0.9962, 0.0013, 0.0865], ["Si", 0.2474, 0.2526, 0.0851], ["Si", 0.9983, 0.4995, 0.0869], ["Si", 0.2538, 0.7461, 0.0857], ["Si", 0.4983, 0.0013, 0.0866], ["Si", 0.7433, 0.2523, 0.0862], ["Si", 0.4976, 0.5012, 0.0833], ["Si", 0.748, 0.7514, 0.0848], ["Si", 0.1174, 0.375, 0.0412], ["Si", 0.3714, 0.1238, 0.0425], ["Si", 0.1213, 0.8719, 0.0455], ["Si", 0.3729, 0.6235, 0.0363], ["Si", 0.6178, 0.3708, 0.0392], ["Si", 0.8634, 0.1216, 0.0435], ["Si", 0.6202, 0.8783, 0.0411], ["Si", 0.8707, 0.6188, 0.0426], ["Si", 0.9671, 0.2637, 0.0017], ["Si", 0.2578, 0.9816, 0.0021], ["Si", 0.0162, 0.7282, 0.0031], ["Si", 0.2162, 0.5181, 0.9955], ["Si", 0.508, 0.2241, 0.9956], ["Si", 0.7209, 0.0222, 0.9966], ["Si", 0.4793, 0.7794, 0.9953], ["Si", 0.7672, 0.4753, 0.9982], ["O", 0.2031, 0.0206, 0.9561], ["O", 0.8361, 0.9061, 0.5493], ["Y", 0.0381, 0.6872, 0.8999], ["O", 0.7439, 0.0535, 0.6505], ["Y", 0.7632, 0.817, 0.7119], ["O", 0.8269, 0.7205, 0.7819], ["O", 0.9215, 0.2868, 0.794], ["Y", 0.9508, 0.7922, 0.5061], ["O", 0.9885, 0.9429, 0.8071], ["O", 0.2546, 0.688, 0.7369], ["Y", 0.638, 0.4903, 0.7058], ["O", 0.9606, 0.5821, 0.5772], ["O", 0.917, 0.0921, 0.8783], ["Y", 0.803, 0.0302, 0.819], ["Y", 0.0288, 0.0041, 0.7403], ["Y", 0.9427, 0.2894, 0.899], ["O", 0.4772, 0.4291, 0.8828], ["O", 0.1212, 0.2459, 0.8712], ["O", 0.8452, 0.5289, 0.715], ["Y", 0.1266, 0.0468, 0.8455], ["O", 0.9785, 0.9848, 0.4815], ["Y", 0.4797, 0.0169, 0.8193], ["O", 0.7112, 0.5348, 0.9553], ["O", 0.0564, 0.1695, 0.7007], ["O", 0.8699, 0.3695, 0.9818], ["O", 0.4347, 0.5345, 0.5771], ["O", 0.7646, 0.3112, 0.5525], ["Y", 0.4254, 0.3594, 0.6212], ["O", 0.7586, 0.7925, 0.4774], ["O", 0.1455, 0.1342, 0.4524], ["O", 0.5215, 0.4284, 0.4784], ["O", 0.4431, 0.602, 0.8174], ["O", 0.3436, 0.709, 0.8845], ["O", 0.2864, 0.3186, 0.4718], ["Y", 0.4415, 0.6809, 0.6199], ["O", 0.5221, 0.0001, 0.8934], ["O", 0.3085, 0.3485, 0.7551], ["O", 0.0758, 0.5977, 0.6788], ["O", 0.5299, 0.7689, 0.9468], ["O", 0.7377, 0.3478, 0.8805], ["Y", 0.5552, 0.0032, 0.6241], ["O", 0.9864, 0.8186, 0.7182], ["Y", 0.1559, 0.7859, 0.6784], ["Y", 0.1296, 0.3328, 0.802], ["O", 0.5303, 0.04, 0.4816], ["O", 0.0796, 0.4449, 0.7471], ["O", 0.4474, 0.2565, 0.9495], ["Y", 0.636, 0.9045, 0.5259], ["O", 0.1705, 0.4655, 0.5472], ["Y", 0.6472, 0.11, 0.7131], ["O", 0.3856, 0.871, 0.4513], ["Y", 0.2867, 0.7274, 0.8107], ["O", 0.7325, 0.2901, 0.7137], ["Y", 0.3563, 0.4938, 0.516], ["Y", 0.2465, 0.4883, 0.7038], ["O", 0.5853, 0.9222, 0.6896], ["Y", 0.5678, 0.2108, 0.8936], ["Y", 0.2769, 0.1661, 0.7244], ["Y", 0.6138, 0.6993, 0.7968], ["O", 0.2516, 0.4443, 0.8406], ["O", 0.116, 0.8831, 0.8942], ["Y", 0.9292, 0.3317, 0.7169], ["O", 0.6233, 0.1309, 0.9805], ["Ga", 0.7514, 0.5169, 0.8992], ["O", 0.8193, 0.7579, 0.6495], ["Y", 0.2945, 0.338, 0.899], ["O", 0.5367, 0.8382, 0.58], ["Y", 0.7585, 0.2607, 0.6234], ["Y", 0.2116, 0.2367, 0.5307], ["Y", 0.4133, 0.8757, 0.7204], ["Y", 0.9969, 0.6285, 0.747], ["Y", 0.583, 0.2401, 0.5185], ["O", 0.3006, 0.9443, 0.8424], ["O", 0.3623, 0.8772, 0.9864], ["O", 0.6437, 0.636, 0.8738], ["Y", 0.8862, 0.5608, 0.6434], ["O", 0.4121, 0.2151, 0.8507], ["O", 0.2226, 0.9596, 0.7192], ["O", 0.7999, 0.0124, 0.7473], ["O", 0.2436, 0.4573, 0.9501], ["Y", 0.9877, 0.9834, 0.936], ["O", 0.0725, 0.6887, 0.8221], ["Ga", 0.4684, 0.5959, 0.878], ["O", 0.6523, 0.1652, 0.8222], ["O", 0.7754, 0.9664, 0.952], ["O", 0.4537, 0.8318, 0.7864], ["O", 0.7046, 0.4586, 0.6399], ["O", 0.919, 0.1259, 0.5977], ["O", 0.6459, 0.081, 0.5597], ["O", 0.6159, 0.6871, 0.7273], ["O", 0.0167, 0.2564, 0.5277], ["O", 0.2598, 0.3045, 0.6614], ["O", 0.1088, 0.7816, 0.5471], ["O", 0.4561, 0.0779, 0.7459], ["Y", 0.2216, 0.9037, 0.5894], ["O", 0.2112, 0.103, 0.5811], ["Y", 0.8684, 0.1225, 0.5312], ["O", 0.922, 0.5132, 0.8929], ["Y", 0.6732, 0.8452, 0.9021], ["O", 0.6636, 0.8927, 0.8317], ["O", 0.1581, 0.1371, 0.7828], ["O", 0.6279, 0.62, 0.4452], ["O", 0.8753, 0.3837, 0.4511], ["O", 0.4065, 0.2943, 0.5519], ["Y", 0.0815, 0.1918, 0.6323], ["Ga", 0.931, 0.7852, 0.8222], ["Ga", 0.1289, 0.6205, 0.5715], ["O", 0.291, 0.6649, 0.4824], ["O", 0.8738, 0.7942, 0.8777], ["O", 0.9422, 0.3443, 0.6455], ["O", 0.1172, 0.6299, 0.9818], ["O", 0.0765, 0.9299, 0.6342], ["O", 0.0015, 0.1928, 0.9573], ["O", 0.5438, 0.2043, 0.6437], ["Y", 0.9317, 0.4305, 0.5312], ["O", 0.3574, 0.8696, 0.6465], ["O", 0.9791, 0.5767, 0.4796], ["Y", 0.7404, 0.3379, 0.808], ["O", 0.743, 0.1958, 0.4748], ["Y", 0.4285, 0.3982, 0.8094], ["Y", 0.8801, 0.9303, 0.6173], ["Y", 0.3361, 0.8963, 0.9097], ["O", 0.2338, 0.6898, 0.6123], ["O", 0.9653, 0.7885, 0.9593], ["O", 0.4352, 0.5195, 0.6699], ["O", 0.6083, 0.4529, 0.7778]]}, "definitions": "The barrier for holes is the channel's valence edge less the insulator's, and that for electrons is the insulator's conduction edge less the channel's. By our own rule, the glass's valence edge passes over one filled level for every 20 anions, which in oxides usually puts it 0.2 to 0.7 eV under the highest, and with nitrogen can put it further. Its conduction edge passes over up to as many empty levels that are spread over fewer than ten atoms.", "run_times": ["r²SCAN and HSE06 on the channel's crystal in our DFT code (8 atoms): 26 s on 16 vCPUs (Intel Xeon).", "melt, quench and vibrations of the glass with PET-MAD, 6 runs (100 atoms): 735 to 2,559 s each on 4 vCPUs (AMD EPYC, Intel Xeon).", "r²SCAN relaxation of the glass in our DFT code, 6 runs (100 atoms): 115 to 402 s each on 16 vCPUs (AMD EPYC, Intel Xeon).", "levels of the glass in our DFT code, once with HSE06 and twice with dielectric-dependent PBE0, 6 runs (100 atoms): 218 to 368 s each on 16 vCPUs (AMD EPYC).", "melt and quench of the insulator on the channel with PET-MAD, 10 runs (214 atoms): 876 to 2,015 s each on 16 vCPUs (AMD EPYC).", "r²SCAN relaxation of the stack in our DFT code, 10 runs (214 atoms): 129 to 292 s each on 16 vCPUs (AMD EPYC, Intel Xeon)."]}